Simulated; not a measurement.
{"formula": "Ca5Pd2Ge", "space_group": "I4/mcm", "property": "electric field gradients and quadrupole couplings", "method": {"name": "r²SCAN", "program": "our DFT code", "known_error": "In our tests on 74 crystals, none a known magnet or with a U, 83 quadrupole couplings lay typically 10% from the measured ones, but small ones can be far off, and in four salts with nearly degenerate d orbitals Fe's Mössbauer splittings were mostly 1.6 to 3 times too large."}, "notes": ["The gradients are for atoms at rest. Vzz is the tensor's principal value of largest size. A coupling is the size of eQVzz/h, for the isotope's tabulated quadrupole moment Q (Stone, IAEA, INDC(NDS)-0833, 2021). A site's number counts its element's sites in the structure's order.", "The gradient at Pd is what is left of large parts that cancel. In our repeats of gradients over 0.3 × 10²¹ V/m² that passed our other checks, our DFT code's and VASP's sizes differed by over a quarter at 3 of 36 sites of Pd and 12 of 55 of Pt.", "The gradients are those of the magnetic state, whose order, uneven filling of the orbitals or slight distortion can give a site a gradient or an asymmetry that the structure's symmetry forbids. Where it makes a site's atoms differ, the largest is given. An NQR line leaves out the hyperfine field of that order, which would split it."], "caution": "Some of these results are doubtful; see the notes after them.", "structure": {"cell": {"a": 7.719, "c": 14.225}, "sites": [["Ca", "4c", 0, 0, 0], ["Ca", "16l", 0.1724, 0.6724, 0.142], ["Pd", "8h", 0.3766, 0.8766, 0], ["Ge", "4a", 0, 0, 0.25]], "relaxed_in": "r²SCAN", "starting_structure": "a calculated one from the Alexandria database"}, "values": {"sites": {"Ca1": {"Vzz_1e21_V_per_m2": 2.28, "asymmetry": 0.0, "Vzz_axis": "along c", "isotope": "43Ca", "quadrupole_coupling_size_MHz": 2.25, "highest_NQR_line_MHz": 0.482}, "Ca2": {"Vzz_1e21_V_per_m2": 0.36, "asymmetry": 0.28, "Vzz_axis": "at 12° to its shortest bond (to Pd)", "isotope": "43Ca", "quadrupole_coupling_size_MHz": 0.36, "highest_NQR_line_MHz": 0.077}, "Pd": {"Vzz_1e21_V_per_m2": -7.51, "asymmetry": 0.14, "isotope": "105Pd", "quadrupole_coupling_size_MHz": 120, "highest_NQR_line_MHz": 35.8}, "Ge": {"Vzz_1e21_V_per_m2": 1.93, "asymmetry": 0.0, "isotope": "73Ge", "quadrupole_coupling_size_MHz": 9.15, "highest_NQR_line_MHz": 1.52}}}, "ground_state": {"method": "r²SCAN", "program": "our DFT code", "energy_above_hull_meV_per_atom": 29, "magnetic_order": "ferromagnetic", "kind_of_order_is_decided_in_this_method": false}, "notes_on_the_results": {"notes": ["At Pd and Ge, a coarser mesh of k-points may change the gradient by up to a quarter, or by 0.04 × 10²¹ V/m² where it is small.", "The remaining notes are on the crystal's structure and ground state.", "The magnetic order is undecided, since the lowest states are too close to rank with confidence. DFT often gives a metal weak moments that the real one lacks, so this one's may not be real."]}, "run_times": {"this_property": ["Our DFT code, r²SCAN single point with electric field gradients, 2 runs (16 atoms, spin-polarised): 42 s (432 k-points) and 50 s (245 k-points) on 16 vCPUs (AMD EPYC)."]}}